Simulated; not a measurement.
{"material": "amorphous SiO₂/largely crystalline HfO₂ with an oxide layer of 50% Mo and 50% Y", "family": "dipole layers between amorphous silica and largely crystalline hafnia", "design": {"dopant": "Y", "codopant": "Mo", "share": 50}, "added_cations_1e14_per_cm2": {"Mo": 3.63, "Y": 3.63}, "method": "Learned potentials made this structure. NEP89 quenched the two films, and PET-MAD relaxed them, and then, with every mass set to 25 u, melted the middle of the stack at 5000 K, held it at 3200 K for 4.5 ps, cooled it to 1400 K in 9 ps and then to 100 K, and relaxed it. r²SCAN at 500 eV (PAW, Γ point, dipole correction) then relaxed it for up to 12 steps, towards 0.12 eV/Å. Atoms tagged 0 stayed where the potentials put them, and those tagged 2 moved as one body. The undoped stacks' and crystalline oxides' values were calculated beforehand in the DFT code, with the same PAW files. A threshold shift is the vacuum step of a blank, which is the same stack with a layer of HfO₂, less this stack's.", "check_against_measurements": "This method missed its check: for six elements, differences between mean shifts were 0.32 V off, where 0.25 was allowed and predicting no change gives 0.44. That supports a large change's direction, and not its size. The other quantities are unchecked. No measured shift was compared for Mo. Measured with Y alone, in other stacks: −0.14 V for 0.1 nm of its oxide, and −0.22 V for 0.7 nm (Zheng et al., IEEE Transactions on Electron Devices, 2022).", "limits": "There is no silicon channel, gate metal or fixed charge, and the layer was put at the interface by hand. The potentials have no explicit long-range electrostatics. PET-MAD's energies favour large dipoles more than r²SCAN's do, so it probably exaggerates differences between layers. The slab's free faces can set its gap. The melt's height is fixed by an assumed volume for each oxide, which the added thickness mostly repeats.", "note": "This is one small glass. Its step scatters from glass to glass by 0.6 to 1.2 V, depending on the layer, so only the mean of many is a prediction. A state's shares are as the DFT code divides it among the atoms, and another division would give other shares.", "zero_of_the_shifts": "The blank only adds HfO₂ to HfO₂, which should shift nothing, yet its vacuum step lies 0.26 ± 0.05 V from that of the stack with no layer, for an unknown cause. So the zero of these shifts is unsure by about that much, and those from the blank were mostly more negative than the measured ones. This layer's mean shift is negative from the blank and positive from the stack with no layer, so the calculation doesn't show which way it moves a threshold.", "threshold_shift_of_all_cells_V": {"mean": -0.226, "standard_error": 0.074, "cells": 128, "mean_from_the_stack_with_no_layer": 0.039}, "r2SCAN": {"vacuum_step_hafnia_less_silica_eV": -1.632, "slab_gap_eV": 2.587, "highest_filled_state_shares": {"Si": 0.04, "O": 0.95, "Hf": 0.0, "Mo": 0.0, "Y": 0.01}, "lowest_empty_state_shares": {"Si": 0.0, "O": 0.37, "Hf": 0.03, "Mo": 0.58, "Y": 0.02}, "threshold_shift_V": 0.365, "largest_force_left_eV_per_angstrom": 0.453, "dopants": {"Mo": {"effective_coordination_number": 4.07, "oxygen_bond_angstrom": 1.793, "share_of_its_oxygens_on_Si": 0.21, "share_of_its_oxygens_on_Hf": 0.47}, "Y": {"effective_coordination_number": 4.7, "oxygen_bond_angstrom": 2.21, "share_of_its_oxygens_on_Si": 0.24, "share_of_its_oxygens_on_Hf": 0.52}}, "Si_O_Si_bridges": 43, "oxygens_on_one_Si": 10, "O_O_bonds": 0}, "structure_from_the_learned_potentials": {"cell_angstrom": [10.5, 10.5, 30.0], "elements": "Si O Si O O O O O O Si O O Si O O O Si O O O Si O O O Si O O O O O Si O Si Si Si Si Si Si O O O O O Si Si O O O Si O O Si O Si Si O O Si O Si O O O O Si O O O O O Si O O O O Hf O O O O Hf O O Hf O Hf Hf O O O O O Hf O Hf O Hf O Hf Hf Hf O Hf O Hf O Hf O Hf O O Hf O O Hf O Hf O O O O O O Hf Hf Hf Hf O O O O Hf O O O O O O O O O Hf O O O O Mo O Y O O O O O O Mo O Mo O O O O O Y O O O Mo Y Y", "tags": "11010110011110111000000011111010111100011100100100101001100110111001000112222112122212121111211211121212221122211211221112111221122222221111221211111111111111111111111111", "positions_angstrom": [[8.165, 2.724, 11.628], [7.628, 2.75, 13.144], [9.562, 9.841, 6.493], [2.27, 4.08, 19.108], [8.583, 8.67, 5.885], [10.446, 4.8, 10.762], [9.748, 2.316, 11.508], [3.155, 3.699, 8.048], [9.185, 4.072, 5.788], [2.705, 4.301, 12.554], [3.566, 9.948, 10.348], [0.543, 7.599, 11.286], [7.898, 7.877, 9.667], [2.905, 9.26, 7.781], [2.581, 7.58, 9.794], [5.561, 3.472, 9.678], [2.55, 9.154, 9.357], [1.441, 1.63, 7.484], [7.373, 2.01, 5.968], [2.531, 6.176, 7.498], [7.741, 3.559, 6.419], [5.068, 5.57, 7.778], [2.299, 7.861, 5.558], [6.284, 1.317, 8.239], [3.713, 9.587, 11.934], [1.329, 2.853, 9.81], [9.073, 8.963, 10.012], [3.779, 3.504, 11.672], [7.716, 9.502, 12.825], [8.574, 0.166, 7.51], [6.462, 8.49, 12.354], [7.752, 3.458, 8.075], [2.125, 7.179, 11.315], [6.786, 2.587, 9.125], [4.794, 4.408, 10.746], [2.606, 10.388, 14.5], [7.122, 0.737, 6.983], [2.515, 6.272, 5.88], [0.587, 4.054, 7.504], [3.026, 8.143, 12.244], [4.065, 10.497, 15.3], [3.763, 5.362, 9.907], [2.121, 0.061, 5.58], [1.067, 1.28, 5.915], [9.01, 5.517, 11.069], [4.037, 5.784, 5.404], [10.129, 0.573, 5.58], [1.064, 9.716, 9.752], [3.575, 5.255, 8.332], [0.416, 9.106, 7.005], [5.606, 5.294, 11.755], [7.108, 8.424, 6.584], [5.688, 3.951, 15.03], [5.492, 5.781, 6.218], [1.964, 9.177, 6.455], [6.754, 8.074, 10.797], [6.322, 7.368, 13.451], [1.657, 3.068, 8.22], [7.347, 8.009, 8.143], [0.448, 3.302, 11.087], [8.591, 6.423, 9.792], [6.373, 9.893, 6.425], [2.261, 5.727, 11.969], [1.33, 3.346, 12.516], [10.493, 9.042, 10.754], [0.985, 2.749, 5.206], [1.237, 5.369, 5.332], [7.456, 1.879, 10.438], [6.233, 7.219, 5.952], [6.572, 4.59, 5.891], [0.334, 4.105, 5.903], [8.789, 6.155, 12.505], [0.358, 7.582, 17.396], [2.335, 8.252, 22.974], [0.572, 3.319, 24.789], [4.084, 7.139, 23.26], [5.83, 5.732, 22.775], [2.257, 9.336, 19.122], [4.085, 8.594, 17.236], [7.588, 0.512, 24.726], [2.402, 5.503, 20.58], [4.08, 3.323, 24.787], [0.578, 0.51, 24.732], [4.078, 1.888, 23.262], [0.521, 4.354, 20.94], [0.584, 7.136, 23.267], [9.334, 5.524, 20.666], [7.576, 3.322, 24.785], [4.299, 4.374, 20.518], [7.543, 4.49, 20.187], [2.176, 1.589, 19.168], [9.995, 3.168, 15.261], [9.326, 4.471, 24.362], [9.652, 8.166, 14.469], [3.914, 2.757, 19.217], [2.322, 0.475, 22.777], [5.845, 5.665, 20.672], [6.559, 0.08, 16.366], [5.849, 0.391, 20.653], [2.326, 4.471, 24.362], [2.31, 0.214, 20.68], [5.828, 3.003, 22.967], [9.305, 0.272, 20.662], [4.076, 5.762, 24.728], [0.574, 1.885, 23.26], [4.09, 8.571, 24.789], [0.642, 2.894, 19.54], [0.585, 6.879, 21.048], [5.829, 4.472, 24.356], [7.584, 8.571, 24.787], [5.834, 8.255, 22.965], [1.354, 3.047, 14.872], [2.821, 3.168, 16.326], [9.327, 5.731, 22.781], [0.562, 8.244, 19.47], [0.576, 1.646, 21.158], [9.337, 9.724, 24.358], [9.337, 8.253, 22.973], [0.566, 9.632, 21.001], [5.702, 9.661, 18.833], [2.919, 4.314, 14.14], [0.589, 8.568, 24.794], [9.351, 6.774, 19.092], [4.062, 8.227, 19.377], [7.692, 2.796, 19.07], [7.579, 1.887, 23.256], [5.837, 9.721, 24.357], [7.635, 6.852, 21.134], [3.987, 1.659, 21.052], [5.831, 0.479, 22.775], [7.575, 5.764, 24.734], [7.584, 7.138, 23.261], [4.08, 0.512, 24.73], [2.325, 2.999, 22.977], [9.332, 0.478, 22.77], [2.32, 5.727, 22.779], [4.895, 3.986, 17.74], [4.128, 9.63, 20.849], [4.046, 6.876, 21.115], [7.499, 9.692, 20.819], [0.578, 5.76, 24.739], [2.335, 9.721, 24.362], [7.667, 1.668, 21.118], [9.326, 3.006, 22.968], [1.652, 1.143, 14.835], [2.424, 6.842, 19.053], [10.077, 5.834, 17.337], [9.436, 9.418, 19.096], [2.313, 7.46, 16.384], [5.258, 9.559, 12.326], [9.857, 4.38, 18.599], [7.971, 4.243, 11.08], [0.963, 5.347, 16.34], [4.253, 1.189, 17.677], [10.389, 9.92, 12.154], [4.286, 4.259, 16.092], [7.569, 2.946, 17.196], [9.318, 9.584, 13.642], [9.237, 0.382, 14.803], [3.94, 5.97, 16.066], [5.889, 1.986, 19.368], [8.682, 5.905, 16.386], [2.951, 0.107, 12.923], [8.073, 2.238, 15.283], [5.722, 6.931, 19.151], [2.003, 8.983, 14.96], [9.432, 1.743, 19.162], [4.942, 10.291, 16.916], [6.949, 5.338, 13.32], [7.56, 8.25, 19.256]]}, "structure_after_r2SCAN": {"cell_angstrom": [10.5, 10.5, 30.0], "elements": "Si O Si O O O O O O Si O O Si O O O Si O O O Si O O O Si O O O O O Si O Si Si Si Si Si Si O O O O O Si Si O O O Si O O Si O Si Si O O Si O Si O O O O Si O O O O O Si O O O O Hf O O O O Hf O O Hf O Hf Hf O O O O O Hf O Hf O Hf O Hf Hf Hf O Hf O Hf O Hf O Hf O O Hf O O Hf O Hf O O O O O O Hf Hf Hf Hf O O O O Hf O O O O O O O O O Hf O O O O Mo O Y O O O O O O Mo O Mo O O O O O Y O O O Mo Y Y", "tags": "11010110011110111000000011111010111100011100100100101001100110111001000112222112122212121111211211121212221122211211221112111221122222221111221211111111111111111111111111", "positions_angstrom": [[8.222, 2.824, 11.611], [7.68, 2.863, 13.131], [9.562, 9.841, 6.493], [1.817, 4.786, 18.724], [8.583, 8.67, 5.885], [10.534, 4.912, 10.656], [9.814, 2.456, 11.537], [3.155, 3.699, 8.048], [9.185, 4.072, 5.788], [2.741, 4.528, 12.55], [3.756, 10.06, 10.194], [0.629, 7.807, 11.319], [7.972, 7.996, 9.64], [2.905, 9.26, 7.781], [2.677, 7.692, 9.823], [5.575, 3.476, 9.729], [2.645, 9.248, 9.342], [1.441, 1.63, 7.484], [7.373, 2.01, 5.968], [2.531, 6.176, 7.498], [7.741, 3.559, 6.419], [5.068, 5.57, 7.778], [2.299, 7.861, 5.558], [6.284, 1.317, 8.239], [3.834, 9.859, 11.808], [1.367, 2.871, 9.813], [9.184, 9.065, 9.914], [3.924, 3.737, 11.836], [7.855, 9.688, 12.836], [8.574, 0.166, 7.51], [6.559, 8.758, 12.316], [7.752, 3.458, 8.075], [2.214, 7.417, 11.356], [6.79, 2.593, 9.132], [4.884, 4.525, 10.752], [2.532, 10.864, 14.139], [7.122, 0.737, 6.983], [2.515, 6.272, 5.88], [0.587, 4.054, 7.504], [3.135, 8.436, 12.219], [4.013, 10.828, 14.872], [3.756, 5.361, 9.908], [2.121, 0.061, 5.58], [1.067, 1.28, 5.915], [9.095, 5.596, 11.008], [4.037, 5.784, 5.404], [10.129, 0.573, 5.58], [1.189, 9.865, 9.738], [3.575, 5.255, 8.332], [0.416, 9.106, 7.005], [5.78, 5.495, 11.592], [7.108, 8.424, 6.584], [5.495, 4.65, 14.809], [5.492, 5.781, 6.218], [1.964, 9.177, 6.455], [6.863, 8.304, 10.779], [6.376, 7.618, 13.388], [1.657, 3.068, 8.22], [7.347, 8.009, 8.143], [0.51, 3.422, 11.061], [8.65, 6.541, 9.782], [6.373, 9.893, 6.425], [2.37, 5.984, 12.017], [1.38, 3.597, 12.466], [10.575, 9.213, 10.698], [0.985, 2.749, 5.206], [1.237, 5.369, 5.332], [7.514, 1.936, 10.445], [6.233, 7.219, 5.952], [6.572, 4.59, 5.891], [0.334, 4.105, 5.903], [8.922, 6.224, 12.456], [-0.033, 8.191, 16.936], [1.908, 8.992, 22.517], [0.145, 4.058, 24.332], [3.656, 7.878, 22.803], [5.402, 6.472, 22.318], [1.844, 10.025, 18.683], [3.723, 9.198, 16.88], [7.161, 1.252, 24.268], [1.967, 6.2, 20.15], [3.652, 4.062, 24.33], [0.151, 1.249, 24.274], [3.65, 2.627, 22.805], [0.062, 5.069, 20.502], [0.156, 7.875, 22.81], [8.901, 6.246, 20.212], [7.148, 4.061, 24.328], [3.851, 5.081, 20.062], [7.116, 5.203, 19.725], [1.725, 2.283, 18.654], [9.949, 3.33, 15.469], [8.899, 5.211, 23.905], [9.834, 8.202, 14.236], [3.479, 3.483, 18.656], [1.895, 1.215, 22.32], [5.411, 6.331, 20.212], [6.435, 0.506, 16.143], [5.408, 1.1, 20.221], [1.898, 5.21, 23.905], [1.892, 0.946, 20.21], [5.4, 3.743, 22.51], [8.874, 0.971, 20.21], [3.649, 6.502, 24.271], [0.146, 2.625, 22.803], [3.663, 9.31, 24.332], [0.198, 3.592, 19.096], [0.145, 7.608, 20.582], [5.402, 5.212, 23.899], [7.156, 9.311, 24.33], [5.407, 8.995, 22.508], [1.275, 3.478, 14.996], [2.708, 3.805, 16.442], [8.9, 6.471, 22.324], [0.134, 8.959, 19.007], [0.17, 2.365, 20.704], [8.91, 10.463, 23.901], [8.91, 8.993, 22.516], [0.136, 10.35, 20.532], [5.292, 10.298, 18.482], [2.851, 4.636, 14.153], [0.161, 9.308, 24.337], [8.919, 7.449, 18.592], [3.632, 8.904, 18.997], [7.226, 3.49, 18.634], [7.152, 2.627, 22.799], [5.409, 10.46, 23.9], [7.221, 7.568, 20.68], [3.529, 2.371, 20.557], [5.404, 1.218, 22.318], [7.148, 6.504, 24.277], [7.156, 7.878, 22.804], [3.653, 1.252, 24.273], [1.898, 3.739, 22.52], [8.905, 1.218, 22.313], [1.893, 6.467, 22.322], [4.769, 4.813, 17.498], [3.689, 10.343, 20.439], [3.612, 7.582, 20.681], [7.088, 10.413, 20.377], [0.15, 6.5, 24.282], [1.908, 10.46, 23.905], [7.22, 2.394, 20.658], [8.899, 3.745, 22.511], [1.765, 1.685, 14.603], [2.015, 7.521, 18.599], [9.7, 6.449, 16.872], [9.011, 10.119, 18.632], [1.966, 8.048, 16.029], [5.364, 9.855, 12.281], [9.41, 5.062, 18.151], [8.064, 4.322, 11.013], [0.635, 5.893, 15.976], [3.994, 1.727, 17.176], [10.445, 10.153, 12.048], [4.125, 4.97, 15.836], [7.219, 3.402, 16.737], [9.5, 9.723, 13.588], [9.37, 0.426, 14.847], [3.674, 6.648, 15.709], [5.44, 2.656, 18.919], [8.355, 6.384, 15.846], [2.945, 0.485, 12.57], [8.079, 2.27, 15.232], [5.299, 7.618, 18.728], [1.697, 9.564, 14.556], [8.978, 2.445, 18.741], [4.735, 10.806, 16.555], [7.024, 5.61, 13.273], [7.144, 8.935, 18.823]]}, "run_times": ["melt and quench of 2 cells with the learned potential PET-MAD, 64 runs (170 atoms): 2,051 to 5,493 s each on 4 vCPUs (AMD EPYC, Intel Xeon).", "r²SCAN relaxation, 128 runs (170 atoms): 131 to 1,350 s each on 16 vCPUs (AMD EPYC, Intel Xeon).", "HSE06 single point, 4 runs (170 atoms): 487 to 845 s each on 16 vCPUs (AMD EPYC, Intel Xeon)."]}